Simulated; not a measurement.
{"formula": "Ba2CoGe2O7", "space_group": "P-42_1m", "property": "surface energy and band edges", "of": {"face": "(1 0 0)", "termination": "half a plane of CoO, with O at 0.67 Å beneath it as cut"}, "method": {"name": "r²SCAN+U (U = 2.3 eV on Co) on a slab", "program": "dft", "known_error": "Magnets with a gap are untested, and on ten faces of other crystals ionisation energies were on average 0.8 eV too low in r²SCAN and 0.4 eV off in HSE06, and up to 1.7 and 1.1 too low. No slab in those tests had a U."}, "notes": ["The slab was started in the crystal's magnetic order, and no other was tried at the face.", "The band edges are the crystal's own, and leave out the face's states in the gap.", "The moments are sizes, for each element's outermost atoms, however deep those lie. Each is within a sphere whose radius is about 0.4 of its atom's shortest bond, so a change in that bond at the face changes the value by that alone.", "The cut leaves half of one plane on each side, and a face that ends in a whole plane can have very different values.", "The cut breaks 10.7 Ba–O (2.76 to 3.00 Å), 4.3 Co–O (1.98 Å) and 2.1 Ge–O (1.80 Å) bonds per nm², for the two new faces together.", "The slab is bare and stoichiometric. A learned potential (PET-OMat) chose its cut and starting positions, from which r²SCAN+U relaxed it, with its middle held. A reconstruction may have been missed.", "The remaining notes are on the crystal's structure and ground state.", "In our tests on oxides, the gap in r²SCAN with a U missed measured ones by 0.5 eV on average, and was about as often too wide as too narrow.", "r²SCAN+U can choose the wrong magnetic order, or give one to a crystal that really has none."], "caution": "Some of these results are doubtful; see the notes after them.", "values": {"surface_energy_J_per_m2": 1.09, "ionisation_energy_eV": 5.18, "electron_affinity_eV": 2.32, "gap_at_face_eV": 2.31, "empty_surface_states_below_conduction_bottom_eV": 0.54, "tensile_surface_stress_averaged_over_directions_N_per_m": 0.1, "outer_atoms_move_out_from_slab_middle_A": {"Co": -0.76, "O": -0.59}, "moment_within_spheres_of_topmost_atoms_μB": {"Co": 2.4}, "their_moment_within_spheres_in_the_crystal_μB": {"Co": 2.52}}, "structure": {"cell": {"a": 8.398, "c": 5.564}, "sites": [["Ba", "4e", 0.1653, 0.6653, 0.4923], ["Co", "2a", 0, 0, 0], ["Ge", "4e", 0.3592, 0.8592, 0.0397], ["O", "2c", 0, 0.5, 0.8411], ["O", "4e", 0.3616, 0.8616, 0.7297], ["O", "8f", 0.0795, 0.1843, 0.8123]], "relaxed_in": "r²SCAN+U (U = 2.3 eV on Co)", "starting_structure": "a measured one from the Crystallography Open Database", "slab": {"atoms": 144, "thickness_A": 25.2, "surface_cell": {"a": 8.4, "b": 11.13, "gamma": 90.0}}}, "ground_state": {"method": "r²SCAN+U", "program": "dft", "energy_above_hull_meV_per_atom": 0, "magnetic_order": "antiferromagnetic"}, "notes_on_the_results": {"notes": ["Relaxing moves Co atoms by up to 1.3 Å, so the values are of a face that has rearranged, and may no longer end as it was cut.", "A calculation of the band edges in HSE06 failed.", "In the slab's middle, the orbitals that have a U started from the crystal's own filling. Near its faces they went on from a thinner slab's, which had started from that too. The free atoms were slightly shaken. Some or all of the outer Co ions ended in another filling than the crystal's. The outer ions' other fillings weren't searched, and one may lie lower.", "Another cut of this face gives 1.04 J/m²."]}, "run_times": {"this_property": ["The learned potential PET-OMat, first guess at the structure, which DFT may not use (24 atoms): 10 s on 4 vCPUs (AMD EPYC).", "The learned potential PET-OMat, screening and relaxations of candidate slabs, 4 runs: from 2.4 min (at most 96 atoms, 1 face) to 10 min (at most 96 atoms, 11 faces) on 16 vCPUs (Intel Xeon), summing to 22 min.", "r²SCAN+U relaxation in a fixed cell, 12 runs (spin-polarised): from 54 s (24 atoms, 36 k-points, 5 steps) to 15 min (72 atoms, 4 k-points, cell with vacuum, 12 steps) on 16 vCPUs (AMD EPYC), summing to 59 min.", "r²SCAN+U single point, 3 runs (24 atoms, spin-polarised): from 38 s (36 k-points) to 82 s (40 k-points) on 4 vCPUs (AMD EPYC), summing to 3.3 min.", "r²SCAN+U single point, 14 runs (spin-polarised): from 32 s (48 atoms, 18 k-points) to 4.2 min (144 atoms, 6 k-points, cell with vacuum) on 16 vCPUs (AMD EPYC), summing to 25 min.", "r²SCAN+U single point with band energies, 4 runs (spin-polarised, cell with vacuum): from 5.4 min (72 atoms, 12 k-points, bands at 29 k-points) to 12 min (144 atoms, 6 k-points, bands at 17 k-points) on 16 vCPUs (AMD EPYC), summing to 33 min.", "r²SCAN+U single point with band energies (24 atoms, 16 k-points, bands at 1 k-point, spin-polarised): 26 s on 4 vCPUs (AMD EPYC).", "HSE06 single point with band energies (24 atoms, 16 k-points, bands at 1 k-point, spin-polarised): 75 s on 16 vCPUs (AMD EPYC).", "HSE06 single point, unfinished (72 atoms, 4 k-points, spin-polarised, cell with vacuum): 5.0 h on 32 vCPUs (AMD EPYC).", "HSE06 single point, 2 runs (48 atoms, 6 k-points, spin-polarised, cell with vacuum): 66 min to 3.9 h each on 16 vCPUs (AMD EPYC).", "HSE06 single point, out of memory (96 atoms, 4 k-points, spin-polarised, cell with vacuum): 71 s on 16 vCPUs (AMD EPYC).", "Together these used 277 vCPU-hours.", "These runs were for 4 cuts of its faces together."]}}